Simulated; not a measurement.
{"formula": "CsGd(CO3)2", "space_group": "P-1", "property": "effective masses", "method": {"name": "r²SCAN without spin–orbit coupling or phonons, as the bare bands' conductivity masses, averaged over each edge's carriers at 300 K", "program": "The DFT code and BoltzTraP2 26.3.1", "known_error": "We have no test on magnets or on bands as narrow as its electrons' and holes', whose masses depend strongly on the functional, and whose real carriers often hop as small polarons."}, "notes": ["A carrier's mass is the harmonic mean over directions.", "The distance to the next band is the least at one k-point, among the states within 0.1 eV of the edge.", "A density-of-states mass is that of one band with both spins which would hold as many carriers.", "Spin–orbit coupling on its heavy atoms can change the masses markedly.", "The moments are held in their order, which a real crystal may have lost at 300 K. Another order, even of nearly the same energy, can halve or double a heavy mass.", "Values are capped at 50 mₑ. A heavier mass is only rough, and the interpolation's noise can make it far too light.", "Coordinates of k are in the reciprocal axes of the conventional cell.", "The remaining notes are on the crystal's structure and ground state.", "The gap in r²SCAN is typically 20 to 30% too narrow, by our tests.", "r²SCAN can choose the wrong magnetic order, or give one to a crystal that really has none."], "caution": "Some of these results are doubtful; see the notes after them.", "structure": {"cell": {"a": 8.457, "b": 8.775, "c": 8.808, "alpha": 98.64, "beta": 96.65, "gamma": 115.4}, "sites": [["Cs", "2i", 0.2402, 0.1888, 0.0271], ["Cs", "2i", 0.2433, 0.0301, 0.5408], ["Gd", "2i", 0.2415, 0.714, 0.0425], ["Gd", "2i", 0.2607, 0.5213, 0.5482], ["C", "2i", 0.0038, 0.7231, 0.7129], ["C", "2i", 0.0269, 0.2956, 0.7886], ["C", "2i", 0.4141, 0.5997, 0.2664], ["C", "2i", 0.4554, 0.8578, 0.7596], ["O", "2i", 0.0473, 0.6269, 0.6171], ["O", "2i", 0.065, 0.4279, 0.9009], ["O", "2i", 0.0937, 0.7989, 0.8525], ["O", "2i", 0.1056, 0.8467, 0.2059], ["O", "2i", 0.1177, 0.3056, 0.6823], ["O", "2i", 0.1352, 0.261, 0.3396], ["O", "2i", 0.2746, 0.6181, 0.2934], ["O", "2i", 0.3902, 0.7251, 0.824], ["O", "2i", 0.4448, 0.8239, 0.6109], ["O", "2i", 0.4628, 0.6252, 0.137], ["O", "2i", 0.4737, 0.9878, 0.1599], ["O", "2i", 0.495, 0.5575, 0.3726]], "relaxed_in": "r²SCAN", "starting_structure": "a calculated one from the Materials Project"}, "values": {"electron_mass_mₑ": "over 50", "electron_masses_by_direction_mₑ": {"along a": "over 50", "at 17° from [01−1]": "over 50", "at 20° from [111]": "over 50"}, "electron_density_of_states_mass_mₑ": 32, "effective_density_of_conduction_states_at_300_K_per_cm3": 4.6e+21, "conduction_bottom_at": "zone-boundary point k = (0, 0.5, −0.5)", "distance_to_the_next_conduction_band_of_its_spin_eV": 0.0, "distance_to_the_conduction_bottom_of_the_other_spin_eV": 0.07, "hole_mass_mₑ": 27, "hole_masses_by_direction_mₑ": {"at 7° from [011]": 12, "at 23° from the normal to the bc plane": 50, "at 20° from [11−1]": "over 50"}, "hole_density_of_states_mass_mₑ": 15, "effective_density_of_valence_states_at_300_K_per_cm3": 1.4e+21, "valence_top_at": "zone-boundary point k = (0, 0, 0.5)", "distance_to_the_next_valence_band_of_its_spin_eV": 0.03, "distance_to_the_valence_top_of_the_other_spin_eV": 0.0}, "ground_state": {"method": "r²SCAN", "program": "dft", "energy_above_hull_meV_per_atom": 0, "magnetic_order": "ferrimagnetic", "kind_of_order_is_decided_in_this_method": false}, "notes_on_the_results": {"notes": ["The conduction band comes within 0.02 eV of its bottom at a point near k = (0, 0.25, 0.33) too.", "Electrons, whose edge lies at the zone-boundary point k = (0, 0.5, −0.5): 260 mₑ along a, 2700 at 17° from [01−1] and 3800 at 20° from [111], with a harmonic mean of 680. Their band comes within 0.02 eV of that edge at a point near k = (0, 0.25, 0.33), where the gap counts as direct. Their density-of-states mass, that of one band with both spins which would hold as many carriers as all their valleys do, is 32.1 mₑ. At the edge's own wavevector, the next band of its spin lies 0.01 eV higher. Among the states within 0.1 eV of the edge, that vertical distance falls to zero. The other spin's edge lies about 0.07 eV higher.", "The valence band comes within 0.02 eV of its top at a point near k = (0, 0.25, 0.33) too.", "Holes, whose edge lies at the zone-boundary point k = (0, 0, 0.5): 11.9 mₑ at 7° from [011], 49.9 at 23° from the normal to the bc plane and 180 at 20° from [11−1], with a harmonic mean of 27.4. Their band comes within 0.02 eV of that edge at a point near k = (0, 0.25, 0.33), where the gap counts as direct. Their density-of-states mass, that of one band with both spins which would hold as many carriers as all their valleys do, is 14.9 mₑ. At the edge's own wavevector, the next band of its spin lies 0.12 eV lower. Among the states within 0.1 eV of the edge, that vertical distance falls to about 0.03 eV. The other spin's edge lies at about the same level.", "HSE06 puts the conduction bottom at Γ, so the electrons' masses may differ from these.", "The conduction bottom is probably gadolinium's empty 4f level, as it chiefly was in 161 of the 162 similar crystals with such heavy electrons whose edges we analysed. The electrons' masses then depend strongly on where that level falls, and in one repeat a second code's was nearly three times as heavy.", "The interpolation failed our checks on a uniform k-mesh of 120 points, so these masses are from one of 288, with any finer points near the band edges.", "The remaining notes are on the crystal's structure and ground state.", "The magnetic order is undecided, since the lowest states are too close to rank with confidence. Its opposed Gd moments are equal, as in an antiferromagnet, and it counts as ferrimagnetic only because no symmetry relates their sites."]}, "run_times": {"this_property": ["r²SCAN single point with band energies, 15 runs (40 atoms, 96 k-points, spin-polarised): from 72 s (bands at 1 k-point) to 3.8 min (bands at 189 k-points) on 16 vCPUs (AMD EPYC), summing to 35 min.", "BoltzTraP2, band interpolation and Boltzmann transport, 2 runs (40 atoms, 44 bands): 9 s (126 irreducible k-points) and 10 s (484 irreducible k-points) on 4 vCPUs (Intel Xeon).", "Together these used 9.3 vCPU-hours."]}}